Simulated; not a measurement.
{"formula": "Mn", "space_group": "I-43m", "property": "dilute substitutional solute", "of": {"solute": "In"}, "method": {"name": "r²SCAN supercell, relaxed in a fixed cell and corrected for its strain", "program": "dft", "known_error": "In pure non-magnetic metals, plain r²SCAN missed 22 measured heats of solution by 0.13 eV on average and up to 0.5, 32 changes of volume by 0.6 Å³ and up to 3.8, with transition metals' the worst, and 18 bindings with a vacancy by 0.07 eV and up to 0.2, and all three heats at saturation were 0.3 to 0.7 eV too high; no magnet was checked in this functional."}, "notes": ["No site between the atoms was calculated. Each relaxation kept its starting symmetry, so a lower form with less would have been missed. Zero-point motion and the entropy of vibrations are left out.", "An element's sites are numbered in the order in which the structure lists them.", "The remaining notes are on the crystal's structure and ground state.", "A real form can lie above another if it is made at high pressure or temperature. DFT can also misrank two forms, as r²SCAN puts rutile above anatase, and hcp Co above bcc.", "r²SCAN can give a metal moments that are too large, or that the real one lacks, and can choose the wrong order.", "r²SCAN's large moments on Mn made several metals' volumes over 5% too large in our tests."], "caution": "The crystal's structure or ground state is in some doubt; see the notes after the results.", "structure": {"cell": {"a": 9.396}, "sites": [["Mn", "2a", 0, 0, 0], ["Mn", "8c", 0.1697, 0.1697, 0.1697], ["Mn", "24g", 0.0966, 0.0966, 0.7104], ["Mn", "24g", 0.1417, 0.1417, 0.4574]], "relaxed_in": "r²SCAN", "starting_structure": "a measured one from the Crystallography Open Database"}, "values": {"replaces": "Mn", "site": ["Mn", "8c", 0.1697, 0.1697, 0.1697], "heat_of_solution_from_its_element_eV": -0.17, "the_same_with_the_replaced_atom_put_in_its_reference_form_eV": -0.29, "heat_of_solution_at_saturation_eV": null, "change_of_volume_Å3_per_solute_atom": 4.2}, "ground_state": {"method": "r²SCAN", "program": "dft", "energy_above_hull_meV_per_atom": 119, "magnetic_order": "ferrimagnetic"}, "notes_on_the_results": {"notes": ["One atom of In took the place of one of Mn in a ferrimagnetic supercell of 58 atoms that repeats every 9.4 Å, and the atoms were relaxed in the fixed cell. Each of four unlike sites was calculated.", "Its heat of solution on Mn2 is −0.29 eV, counted from tetragonal In (space group I4/mmm). It would be −0.18 eV on Mn1, 0.17 eV on Mn3 and 0.18 eV on Mn4. At saturation the heat on Mn2 is −0.16 eV, with a chemical potential, counted from the element at 0 K, of −0.13 eV for In, in equilibrium with solid Mn₃In (structure by analogy). That heat depends on how stable solid Mn₃In really is, for which only a predicted structure was used. The heats in these notes put the replaced atom in its element's reference form, which by this method lies 119 meV per atom below the host. That lowers them by as much, or by more where a compound sets one. The heat at saturation isn't settled for this form of the host, and is only for information.", "Relaxing moves the nearest atoms: 16 Mn by between 0.04 Å inwards and 0.08 Å outwards. By the cell's stress and the host's bulk modulus, each atom of In would swell the crystal by 4.2 Å³, or 29% of a mean atom's volume. The In has next to no moment. It changes the crystal's net moment by −1.24 μB.", "The remaining notes are on the crystal's structure and ground state.", "Its volume ends 17% larger than in the measured structure from which it began, which is beyond the usual error.", "Another structure of this formula, in space group Im-3m, lies 119 meV per atom below the crystal."]}, "run_times": {"this_property": ["Choice of a supercell: 2 s on 16 vCPUs (AMD EPYC).", "r²SCAN single point, 5 runs (spin-polarised): from 79 s (29 atoms, 8×8×8 k-mesh) to 7.0 min (58 atoms, 256 k-points) on 16 vCPUs, summing to 16 min.", "r²SCAN single point, 2 runs (58 atoms, 256 k-points, spin-polarised): 8.1 to 8.2 min each on 32 vCPUs (AMD EPYC).", "r²SCAN relaxation in a fixed cell, 8 runs (58 atoms, 3×3×3 k-mesh, spin-polarised): from 99 s to 5.8 min (both of those: 5 steps) on 16 vCPUs (AMD EPYC), summing to 29 min.", "Together these used 21 vCPU-hours.", "Its runs, timed or not, include those on the perfect crystal, but not any shared ones behind its elements' energies and its competing phases."]}}